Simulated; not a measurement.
{"formula": "SbH3C2O4F6", "space_group": "Cc", "property": "effective masses", "method": {"name": "r²SCAN+rVV10 without spin–orbit coupling or phonons, as the bare bands' conductivity masses, averaged over each edge's carriers at 300 K", "program": "The DFT code and BoltzTraP2 26.3.1"}, "notes": ["A carrier's mass is the harmonic mean over directions.", "The distance to the next band is the least at one k-point, among the states within 0.1 eV of the edge.", "A density-of-states mass gives the effective density of states at 300 K, and can lie under the conductivity mass where a band isn't parabolic.", "Values are capped at 50 mₑ. A heavier mass is only rough, and the interpolation's noise can make it far too light.", "Coordinates of k are in the reciprocal axes of the conventional cell.", "The remaining notes are on the crystal's structure and ground state.", "In a crystal of molecules, the gap in r²SCAN+rVV10 was typically 35 to 45% narrower than by G₀W₀ in our tests."], "values": {"electron_mass_mₑ": 20, "electron_masses_by_direction_mₑ": {"at 3° from the normal to the bc plane": 8.9, "at 3° from c": "over 50", "along b": "over 50"}, "electron_density_of_states_mass_mₑ": 12, "effective_density_of_conduction_states_at_300_K_per_cm3": 1.1e+21, "conduction_bottom_at": "zone-boundary point k = (1, 0, 0)", "distance_to_the_next_conduction_band_eV": 0.0, "hole_mass_mₑ": 19, "hole_masses_by_direction_mₑ": {"at 4° from c": 11, "at 4° from the normal to the bc plane": 25, "along b": 38}, "hole_density_of_states_mass_mₑ": 12, "effective_density_of_valence_states_at_300_K_per_cm3": 1e+21, "valence_top_at": "Γ", "distance_to_the_next_valence_band_eV": 0.0}, "structure": {"cell": {"a": 12.67, "b": 8.853, "c": 8.353, "beta": 132.27}, "sites": [["Sb", "4a", 0, 0.1426, 0], ["H", "4a", 0.1135, 0.4903, 0.0284], ["H", "4a", 0.2402, 0.1383, 0.9564], ["H", "4a", 0.3218, 0.2502, 0.6117], ["C", "4a", 0.1776, 0.3362, 0.7052], ["C", "4a", 0.2773, 0.2009, 0.7823], ["O", "4a", 0.1162, 0.3504, 0.7677], ["O", "4a", 0.1749, 0.4204, 0.574], ["O", "4a", 0.295, 0.1093, 0.9142], ["O", "4a", 0.3431, 0.1754, 0.7198], ["F", "4a", 0.0097, 0.3568, 0.0025], ["F", "4a", 0.0987, 0.1425, 0.2969], ["F", "4a", 0.1785, 0.1268, 0.0733], ["F", "4a", 0.3271, 0.3416, 0.4442], ["F", "4a", 0.3967, 0.357, 0.2028], ["F", "4a", 0.49, 0.4294, 0.9955]], "relaxed_in": "r²SCAN+rVV10", "starting_structure": "a calculated one from the Materials Project"}, "ground_state": {"method": "r²SCAN+rVV10", "program": "dft", "energy_above_hull_meV_per_atom": 72, "magnetic_order": "none"}, "notes_on_the_results": {"notes": ["Electrons, whose edge lies at the zone-boundary point k = (1, 0, 0): 8.89 mₑ at 3° from the normal to the bc plane, 55 at 3° from c and 56 along b, with a harmonic mean of 20.2. Their density-of-states mass, with all bands and valleys, is 12.4 mₑ. At the edge's own wavevector, the next band lies 0.13 eV higher. Among the states within 0.1 eV of the edge, that vertical distance falls to zero."], "on_the_method": {"known_error": "We have no test on crystals of molecules or on bands as narrow as its electrons' and holes', whose masses depend strongly on the functional, and whose real carriers often hop as small polarons."}}, "run_times": {"this_property": ["r²SCAN+rVV10 single point with band energies, 4 runs (32 atoms, 3×3×3 k-mesh): from 22 s (bands at 55 k-points) to 51 s (bands at 320 k-points) on 16 vCPUs (Intel Xeon), summing to 2.5 min.", "BoltzTraP2, band interpolation and Boltzmann transport (32 atoms, 4 bands, 157 irreducible k-points): 4 s on 4 vCPUs (AMD EPYC).", "Together these used 41 vCPU-minutes."]}}